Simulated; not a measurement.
{"title": "Diffusion of Hf through C49 TiSi₂, by Ti vacancies", "series": ["Guests in C49 TiSi₂, on the Ti site", "Hf in silicides, on a metal's site"], "method": "Plane-wave PAW DFT in our DFT code, in a neutral periodic cell of the ideal crystal, of fixed size, at 0 K, with no zero-point energy or spin–orbit coupling. The learned potential PET-OMat-S 1.0 proposed starting structures, and gives none of the values. r²SCAN relaxed them with quicker settings: a 2×2×2 k-mesh, a smearing of 0.2 eV, coarser grids, larger cores for a host's late metals, and plane waves that fade out around 390 eV. r²SCAN's energies are single points at those structures, on a 5×5×5 mesh (interpolated from a coarser one) with that cutoff at 390 eV and a search for lower electronic and magnetic states, and are extrapolated from a smearing of 0.1 eV to none. PBEsol, RPBE and optB86b-vdW gave single points on the coarse mesh, with spin only where r²SCAN has moments and with those structures stretched to each one's own lattice, and take r²SCAN's correction for the mesh.", "search": "The potential found 15 forms and tried 74 paths between them. r²SCAN then made 19 relaxations, screened the saddles that could matter by single points, and made 12 climbing-image elastic bands, from bent starts. No saddle's vibrations were calculated. The search allows one vacancy, within 6.0 Å of the guest, and at most one host atom on a wrong site, so it leaves out clusters of vacancies. This is diffusion through the perfect lattice, while in a real film grain boundaries are often much faster.", "definitions": "The migration barrier is the highest saddle of the lowest path found on which the guest can travel without end, over the defect's lowest form. The pair has to travel as a whole, so the vacancy must also get round the guest, or leave it and come back. A binding energy is positive where the two attract. The activation energies are the highest saddle over the lone guest on its site, with and without the cost of making the vacancy, and hold at low temperature while few guests are paired. But where a vacancy costs less than the binding energy, most guests on these sites are paired in equilibrium, so the one with equilibrium vacancies counts from the pair, and equals the migration barrier. Clusters aren't allowed for. A guest that prefers another sort of site has to pay that difference too. A removed host atom goes to a reservoir at either of two limits. Each is where the host meets that pure element (hexagonal close-packed Ti; diamond-cubic Si) or, if that comes first, where the other element's vacancies cost nothing. Each method has its own limits, which are named as in r²SCAN. These are outer bounds, which ignore antisites, the host's other compounds and any that the guest would form. A relaxation volume is by how much the defect would swell the crystal at a fixed shape (which the bulk modulus also assumes), and directions are on the conventional cell's three axes.", "known_errors": "Against measurements, the main method's activation energies with equilibrium vacancies, taken at a pure element's chemical potential or midway between the two and not at these records' narrower limits, were 51% off on average (2.25 eV, and at worst 101% too high, for Mo in MoSi₂) for 10 cases in TiC, ZrC, NbC, NiAl, MoSi₂, TiSi₂, CoSi₂ and TiN, and 9 were too high. That misses our mark for the values. The other functionals erred alike. The cell's size and the search's limits explain a part. The rest, which wasn't tested, is probably that real samples are off stoichiometry, and diffuse by clusters of defects or along boundaries. So diffusion in a real film may be many decades faster. The barrier wasn't checked apart from the other terms. In tests, a final mesh 1.6 times as dense moved 9 barriers by 0.01 eV on average (0.4% of their size, and 0.03 eV at most), and 21 vacancies' formation energies by 0.03 eV on average (1.4% of their size, and 0.13 eV at most). Cells of twice the size moved 14 barriers by 0.09 eV on average (3.0% of their size, and 0.39 eV at most), and 12 vacancies' formation energies by 0.07 eV on average (2.3% of their size, and 0.29 eV at most). VASP in our DFT code's place moved 7 barriers by 0.01 eV on average (0.3% of their size, and 0.02 eV at most), and 4 vacancies' formation energies by 0.01 eV on average (0.3% of their size, and 0.02 eV at most). The search can miss a lower path or form. Of 53 routes that a test searched again, twice as hard and with other potentials, 4 ended with a saddle or a resting form over 0.1 eV lower, and 2 with one that much higher, by up to 23% of the barrier. Binding energies are less sure in proportion. The denser mesh moved 7 of them by 0.03 eV on average (9% of their size, and 0.06 eV at most), and the larger cells moved 10 by 0.04 eV (10%, and 0.14 eV at most).", "host": {"name": "C49 TiSi₂", "structure": "ZrSi₂ type (C49)", "space_group": "Cmcm (63)", "r²SCAN lattice constants, Å": [3.527, 13.514, 3.565], "r²SCAN bulk modulus, GPa": 139, "supercell": "120 sites, at least 13.2 Å from their images", "formation energy, eV per atom": {"r²SCAN": -0.55, "PBEsol": -0.67, "RPBE": -0.52, "optB86b-vdW": -0.57}, "r²SCAN mean Bader charges, e": {"Ti": 1.25, "Si": -0.62}, "r²SCAN chemical potentials, in eV from the pure elements'": {"Ti-rich (where Si vacancies cost nothing)": {"Ti": -0.25, "Si": -0.71}, "Si-rich": {"Ti": -1.66, "Si": 0.0}}}, "values": {"migration barrier, eV": {"r²SCAN": 5.66, "PBEsol": 5.73, "RPBE": 5.14, "optB86b-vdW": 5.36}, "vacancy's formation energy, eV": {"against pure Ti": {"r²SCAN": 2.93, "PBEsol": 2.94, "RPBE": 2.59, "optB86b-vdW": 2.79}, "Ti-rich (where Si vacancies cost nothing)": {"r²SCAN": 2.69, "PBEsol": 2.94, "RPBE": 2.4, "optB86b-vdW": 2.79}, "Si-rich": {"r²SCAN": 1.27, "PBEsol": 0.93, "RPBE": 1.03, "optB86b-vdW": 1.09}}, "activation energy with equilibrium vacancies, eV": {"Ti-rich (where Si vacancies cost nothing)": {"r²SCAN": 8.3, "PBEsol": 8.62, "RPBE": 7.5, "optB86b-vdW": 8.1}, "Si-rich": {"r²SCAN": 6.88, "PBEsol": 6.61, "RPBE": 6.12, "optB86b-vdW": 6.4}}, "binding energy of the lowest pair, eV": {"r²SCAN": 0.05, "PBEsol": 0.05, "RPBE": 0.05, "optB86b-vdW": 0.05}, "activation energy at a fixed concentration of vacancies, eV": {"r²SCAN": 5.61, "PBEsol": 5.68, "RPBE": 5.09, "optB86b-vdW": 5.31}, "r²SCAN binding energy of a pair 5.02 Å apart, eV": 0.04, "the path's highest hop that moves the guest": {"in which": "the guest moves 3.27 Å", "its top over the lowest pair, eV": {"r²SCAN": 5.66, "PBEsol": 5.4, "RPBE": 5.14, "optB86b-vdW": 5.35}}, "directions": "That barrier is for travel along [0 0 1] or any equivalent. No way in all three dimensions was established. A vacancy that goes further than 6.0 Å from the guest wasn't tried, and might open more directions at that barrier.", "migration barrier within the (0 1 0) plane or any equivalent (an upper bound), eV": {"r²SCAN": 6.28, "PBEsol": 6.41, "RPBE": 5.8, "optB86b-vdW": 6.03}, "agreement": "r²SCAN, PBEsol, RPBE and optB86b-vdW put the migration barrier from 5.14 to 5.73 eV, a spread of 10% of r²SCAN's value."}, "rates": {"about": "Each is log₁₀ of a rate in s⁻¹, as ν exp(−E/kT) with that functional's energy. ν is 3.8 THz, the frequency in a sine-shaped well of the limiting hop's r²SCAN height, length and mass. That leaves out the entropy and the number of equivalent hops, which can add two or more decades, and an error of 0.1 eV is 0.75 decades at 400 °C.", "one pair's passages over the highest saddle": {"100 °C": {"r²SCAN": -63.9, "PBEsol": -64.8, "RPBE": -56.9, "optB86b-vdW": -59.8}, "400 °C": {"r²SCAN": -29.8, "PBEsol": -30.3, "RPBE": -25.9, "optB86b-vdW": -27.5}, "800 °C": {"r²SCAN": -14.0, "PBEsol": -14.3, "RPBE": -11.6, "optB86b-vdW": -12.6}}}, "the lowest form, in r²SCAN": {"form": "The guest is on a site of Ti, 0.03 Å from its centre. Empty site: Ti (4.8 Å from the guest).", "guest's nearest atoms' distances, Å": {"Si": [2.62, 2.63, 2.64, 2.67, 2.71, 2.72, 2.72, 2.73, 2.83, 2.97], "Ti": [3.3, 3.3]}, "guest's Bader charge, e": 1.37, "guest's Bader volume, Å³": 12.9, "guest's moment, μB": 0.0, "relaxation volume, Å³": 0.8, "atoms around the guest (x y z from it, Å)": "Si 1.81 0.62 -1.79; Si -1.80 0.68 1.79; Si 1.81 0.61 1.82; Si -1.84 0.71 -1.80; Si -1.78 -2.05 0.01; Si 1.79 -2.04 0.02; Si 0.00 -2.04 -1.79; Si 0.01 -2.04 1.81; Si 1.78 2.19 0.02; Si -1.89 2.29 -0.05; Ti -0.01 2.78 -1.77; Ti 0.00 2.77 1.80"}, "the highest saddle, in r²SCAN": {"on a hop in which": "the guest moves 3.27 Å", "guest's nearest atoms' distances, Å": {"Si": [2.41, 2.41, 2.56, 2.56, 2.9, 2.91], "Ti": [3.09, 3.1]}, "guest's Bader charge, e": 1.39, "guest's Bader volume, Å³": 14.4, "guest's moment, μB": 0.0, "relaxation volume, Å³": 10.6, "atoms around the guest (x y z from it, Å)": "Si 1.67 -1.29 -1.17; Si 1.67 1.28 1.18; Si -2.26 -0.81 -0.91; Si -2.25 0.82 0.91; Si 1.25 0.74 -2.51; Si 1.25 -0.74 2.52; Ti -0.42 -1.41 -2.71; Ti -0.41 1.42 2.72; Si -0.39 -3.28 -0.83; Si -2.07 0.89 -2.58; Si -0.39 3.30 0.84; Si -2.07 -0.88 2.59"}, "path": {"about": "Energies here are r²SCAN's with the quicker settings, over form A, which is the lowest with the final ones. These hops can be repeated without end, and each round advances the guest by 1.78 Å along [0 0 1] on average.", "forms": {"A": {"energy, eV": 0.0, "form": "The guest is on a site of Ti, 0.03 Å from its centre. Empty site: Ti (4.8 Å from the guest)."}, "B": {"energy, eV": 0.06, "form": "The guest is on a site of Ti, 0.02 Å from its centre. Empty site: Ti (3.5 Å from the guest)."}, "C": {"energy, eV": 0.02, "form": "The guest is on a site of Ti, 0.03 Å from its centre. Empty site: Ti (3.3 Å from the guest)."}}, "hops": [{"from": "A", "to": "B", "in which": "an atom of Ti moves 3.33 Å", "top, eV": 5.0}, {"from": "B", "to": "A", "in which": "an atom of Ti moves 3.33 Å", "top, eV": 5.0}, {"from": "A", "to": "C", "in which": "an atom of Ti moves 3.51 Å", "top, eV": 5.51}, {"from": "C", "to": "C", "in which": "the guest moves 3.27 Å", "top, eV": 5.65}, {"from": "C", "to": "A", "in which": "an atom of Ti moves 3.51 Å", "top, eV": 5.51}]}, "run_times": ["r²SCAN relaxation of the perfect supercell, in our DFT code (120 atoms): 64 s on 16 vCPUs (AMD EPYC).", "r²SCAN single points at the full cutoff, on the fine mesh with a search for lower electronic states, and on the coarse mesh, in our DFT code, 8 runs (119 to 120 atoms): 25 to 36 s each on one H100.", "single points in PBEsol, RPBE, optB86b-vdW, in our DFT code, 4 runs (119 to 120 atoms): 10 to 26 s each on one H100.", "relaxations of a reference crystal or molecule in each functional, in our DFT code, 8 runs (2 to 8 atoms): 5 to 69 s each on 8 vCPUs (AMD EPYC).", "a search for forms and paths with the learned potential PET-OMat-S 1.0, which only proposes structures (119 atoms): 743 s on 8 vCPUs (AMD EPYC).", "a stretch of the search for the lowest path, which is many r²SCAN relaxations and elastic bands, in our DFT code (119 atoms): 374 s on one H100.", "a search for single sites' forms with the learned potential PET-OMat-S 1.0, which only proposes structures, 2 runs (119 to 120 atoms): 64 to 320 s each on 4 vCPUs (AMD EPYC).", "r²SCAN relaxations of one site, in our DFT code, 2 runs (119 to 120 atoms): 92 to 164 s each on 8 vCPUs (AMD EPYC, Intel Xeon Platinum 8488C)."]}